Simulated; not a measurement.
{"formula": "Ba4HfTi3O12", "space_group": "I4mm", "property": "Seebeck coefficient against doping and temperature", "of": {"carriers": "holes"}, "method": {"name": "Boltzmann equation at a constant relaxation time, on r²SCAN's bands with spin–orbit coupling", "program": "The DFT code and BoltzTraP2 26.3.1"}, "notes": ["BoltzTraP2 interpolated the bands from 119 k-points that symmetry leaves distinct, and misses further points near the edges by about 1 meV.", "Each mass is that of one parabolic band with as many holes and the same conductivity or Seebeck coefficient.", "While one sign of carrier conducts, the coefficient depends on how the relaxation time changes with energy, and not on its length. The second set of values has scattering in proportion to the density of states, which in doped crystals missed measurements by more, nearly always falling short, and sometimes had the wrong sign.", "Doping only moves the Fermi level in the static crystal's bands, which is crude at 10²¹ per cm³. Phonon drag and polarons are left out, and whether the crystal can be so doped or so heated isn't calculated.", "The remaining notes are on the crystal's structure and ground state.", "The gap in r²SCAN is typically 20 to 30% too narrow, by our tests."], "caution": "Some of these results are doubtful; see the notes after them.", "values": {"net_doping_per_cm3": [1e+18, 1e+19, 1e+20, 1e+21], "seebeck_coefficient_microvolt_per_K": {"300 K": [643, 445, 252, 86], "600 K": [735, 537, 341, 160], "900 K": [792, 594, 397, 208]}, "seebeck_coefficient_with_scattering_by_density_of_states_microvolt_per_K": {"300 K": [581, 384, 200, 60], "600 K": [678, 480, 284, 102], "900 K": [728, 529, 332, 142]}, "seebeck_coefficient_by_axis_microvolt_per_K": {"a": {"300 K": [643, 445, 252, 83], "600 K": [727, 528, 332, 146], "900 K": [776, 578, 380, 189]}, "c": {"300 K": [622, 427, 254, 366], "600 K": [967, 769, 572, 359], "900 K": [955, 757, 557, 344]}}, "conductivity_over_relaxation_time_1e18_per_ohm_m_s": {"300 K": [0.016, 0.16, 1.6, 14], "600 K": [0.014, 0.14, 1.4, 13], "900 K": [0.012, 0.12, 1.2, 11]}, "conductivity_over_relaxation_time_by_axis_1e18_per_ohm_m_s": {"a": {"300 K": [0.024, 0.24, 2.4, 21], "600 K": [0.02, 0.2, 2.0, 18], "900 K": [0.017, 0.17, 1.6, 15]}, "c": {"300 K": [0.00053, 0.0053, 0.046, 0.46], "600 K": [0.0015, 0.015, 0.16, 2.5], "900 K": [0.0033, 0.033, 0.34, 4.1]}}, "fermi_level_below_the_valence_band_top_eV": {"300 K": [-0.13, -0.07, 0.0, 0.1], "600 K": [-0.31, -0.2, -0.07, 0.08], "900 K": [-0.53, -0.35, -0.17, 0.03]}, "conductivity_mass_in_electron_masses": {"300 K": [1.7, 1.7, 1.8, 2.0], "600 K": [2.0, 2.0, 2.0, 2.2], "900 K": [2.3, 2.3, 2.3, 2.5]}, "seebeck_mass_in_electron_masses": {"300 K": [3.2, 3.2, 3.2, 3.0], "600 K": [3.3, 3.3, 3.3, 3.4], "900 K": [3.4, 3.4, 3.4, 3.4]}, "highest_power_factor_over_relaxation_time_1e10_W_per_m_K2_s": {"300 K": 13, "600 K": 33, "900 K": 49}, "doping_at_that_power_factor_per_cm3": {"300 K": 4e+20, "600 K": 1e+21, "900 K": 1e+21}, "seebeck_coefficient_at_that_power_factor_microvolt_per_K": {"300 K": 155, "600 K": 160, "900 K": 208}, "gap_of_these_bands_eV": 2.5}, "structure": {"cell": {"a": 8.061, "c": 8.185}, "sites": [["Ba", "8c", 0.2493, 0.2493, 0], ["Hf", "2a", 0, 0, 0.2527], ["Ti", "2a", 0, 0, 0.7507], ["Ti", "4b", 0, 0.5, 0.2377], ["O", "2a", 0, 0, 0.0001], ["O", "2a", 0, 0, 0.5129], ["O", "4b", 0, 0.5, 0.0154], ["O", "8d", 0.2496, 0, 0.7557], ["O", "8d", 0.2574, 0, 0.2584]], "relaxed_in": "r²SCAN", "starting_structure": "an ordered model of a disordered alloy, made by putting other elements into a structure from the Materials Project or the Crystallography Open Database and relaxing it with the learned potential PET-OMat"}, "ground_state": {"method": "r²SCAN", "program": "dft", "energy_above_hull_meV_per_atom": 8, "magnetic_order": "none"}, "notes_on_the_results": {"notes": ["The bands have a gap of 2.50 eV, against a gap of 2.50 eV without spin–orbit coupling.", "Within 0.3 eV of their top, the valence bands have maxima at the zone-boundary point k = (0, 0, 1) (one valley), at the zone-boundary point k = (0, 0, 1) (one valley, shared by 2 bands, 0.17 eV lower), at Γ (one valley, shared by 2 bands, 0.22 eV lower), at Γ (one valley, 0.27 eV lower) and further off at other points. Here k is in the reciprocal axes of the conventional cell. Valleys with a barrier of under 15 meV between them count as one.", "The values without an axis are for grains of all orientations side by side. It can conduct under 5% as well along c as it does at best, so the coefficient there is of little use.", "The highest power factor is sought among the dopings of 10¹⁷ to 10²¹ per cm³ that give the coefficient the carriers' own sign, and leave the Fermi level within 0.5 eV of the gap. At 600 and 900 K it is still rising at one of those limits."], "on_the_method": {"known_error": "In our only tests with gaps over 1 eV in r²SCAN, on three oxides and TiCoSb, whose gaps reach 2.2 eV, it fell short of all 14 measured coefficients, typically by a third."}}, "run_times": {"this_property": ["r²SCAN+SOC single point with band energies, 3 runs (20 atoms, 32 k-points): from 32 s (bands at 27 k-points) to 68 s (bands at 86 k-points) on 16 vCPUs (AMD EPYC), summing to 2.2 min.", "BoltzTraP2, band interpolation and Boltzmann transport (20 atoms, 36 bands, 119 irreducible k-points): 13 s on 4 vCPUs (AMD EPYC).", "BoltzTraP2, band interpolation and search for valleys (20 atoms, 36 bands, 119 irreducible k-points): 4 s on 4 vCPUs (AMD EPYC).", "Together these used 37 vCPU-minutes."]}}